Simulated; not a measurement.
{"formula": "AlTaO4", "space_group": "I4_1md", "property": "phonon spectrum", "method": {"name": "harmonic phonons by finite displacements in r²SCAN", "program": "The DFT code for the forces and phonopy 4.13 for the interpolation, with our own scripts for the force constants and sums", "known_error": "In our tests of r²SCAN on insulators without moments, the highest optical frequency at Γ, without any longitudinal shift, was typically 1.3% from the measured one (91 crystals) and the entropy at 298 K 1.2% (62), with nine in ten within about 6 and 4%, but one soft polar mode was 30% too low."}, "notes": ["The force constants are from frozen waves at 4 distinct wavevectors, on a superlattice that is at least 10 Å across.", "The LO–TO splitting is from Born charges and ε∞ found by perturbation theory with r²SCAN.", "The sums over the modes are given whether or not the crystal survives to each temperature, and leave out anharmonicity and thermal expansion.", "An instability between the calculated wavevectors could be missed, as could a weak one to a uniform strain.", "The Debye temperature is that of a Debye spectrum with the same mean frequency, and can lie far from the usual one, which rests on the sound waves.", "The dispersion's lines are in the reciprocal axes of the conventional cell, and run from Γ up to the wave that doubles the primitive cell. A point with * is interpolated, which is least sure for the lowest branches, and can make a real mode imaginary. At ζ = 0 the longitudinal modes have their shift for that direction.", "Wavevectors q are in the reciprocal axes of the conventional cell.", "The values leave out spin–orbit coupling.", "The remaining notes are on the crystal's structure and ground state.", "In a wide-gap oxide of Ti, V, Nb, Ta, Mo or W, the gap in r²SCAN is typically 0 to 15% below the measured edge of absorption, by our tests."], "values": {"has_imaginary_modes": false, "highest_frequency_cm-1": 891, "optical_frequencies_at_gamma_cm-1": [107, 107, 152, 161, 210, 210, 259, 259, 312, 327, 340, 352, 352, 366, 366, 413, 413, 423, 461, 469, 486, 502, 532, 532, 555, 555, 590, 671, 675, 675, 684, 809, 891], "frequencies_at_zone_boundary_cm-1": {"q = (1/2, 0, 1/2)": [57, 111, 128, 142, 182, 201, 206, 251, 264, 284, 289, 306, 327, 348, 350, 358, 391, 394, 406, 420, 430, 453, 463, 479, 488, 536, 544, 552, 591, 640, 688, 691, 725, 745, 856, 867], "q = (0, 0, 1)": [65, 65, 128, 128, 154, 154, 260, 260, 306, 306, 335, 335, 345, 345, 352, 352, 386, 386, 414, 414, 415, 415, 473, 473, 520, 520, 531, 531, 566, 566, 697, 697, 756, 756, 854, 854], "q = (1/2, 1/2, 0)": [94, 94, 125, 125, 163, 163, 209, 209, 288, 288, 296, 296, 333, 333, 357, 357, 365, 365, 429, 429, 468, 468, 489, 489, 500, 500, 571, 571, 625, 625, 661, 661, 754, 754, 865, 865]}, "dispersion_cm-1": {"(ζ, 0, 0)": {"ζ = 0": [0, 0, 0, 107, 125, 152, 161, 210, 237, 259, 294, 312, 327, 340, 352, 363, 366, 413, 413, 423, 458, 461, 469, 486, 502, 532, 548, 555, 590, 642, 671, 675, 684, 809, 839, 891], "ζ = 1/2*": [68, 83, 118, 128, 130, 166, 217, 243, 247, 294, 301, 326, 326, 333, 343, 351, 366, 407, 419, 430, 446, 453, 471, 478, 498, 524, 541, 562, 584, 634, 673, 689, 720, 783, 841, 884], "ζ = 1": [65, 65, 128, 128, 154, 154, 260, 260, 306, 306, 335, 335, 345, 345, 352, 352, 386, 386, 414, 414, 415, 415, 473, 473, 520, 520, 531, 531, 566, 566, 697, 697, 756, 756, 854, 854]}, "(ζ, ζ, 0)": {"ζ = 0": [0, 0, 0, 107, 125, 152, 161, 210, 237, 259, 294, 312, 327, 340, 352, 363, 366, 413, 413, 423, 458, 461, 469, 486, 502, 532, 548, 555, 590, 642, 671, 675, 684, 809, 839, 891], "ζ = 1/4*": [70, 85, 113, 123, 137, 143, 191, 209, 241, 273, 298, 321, 330, 336, 342, 353, 362, 399, 422, 442, 453, 461, 470, 489, 494, 528, 561, 574, 583, 637, 664, 682, 705, 792, 843, 888], "ζ = 1/2": [94, 94, 125, 125, 163, 163, 209, 209, 288, 288, 296, 296, 333, 333, 357, 357, 365, 365, 429, 429, 468, 468, 489, 489, 500, 500, 571, 571, 625, 625, 661, 661, 754, 754, 865, 865]}, "(0, 0, ζ)": {"ζ = 0": [0, 0, 0, 107, 107, 152, 161, 210, 210, 259, 259, 312, 327, 352, 352, 366, 366, 411, 413, 413, 445, 461, 469, 502, 532, 532, 555, 555, 590, 668, 671, 675, 675, 752, 857, 891], "ζ = 1/2*": [53, 53, 136, 136, 180, 202, 221, 228, 228, 298, 298, 328, 338, 338, 339, 390, 390, 393, 422, 431, 438, 440, 440, 478, 478, 534, 540, 540, 560, 625, 684, 684, 716, 759, 857, 875], "ζ = 1": [65, 65, 128, 128, 154, 154, 260, 260, 306, 306, 335, 335, 345, 345, 352, 352, 386, 386, 414, 414, 415, 415, 473, 473, 520, 520, 531, 531, 566, 566, 697, 697, 756, 756, 854, 854]}}, "density_of_states": {"bin_width_cm-1": 50, "percent_of_modes": [0, 4, 8, 5, 5, 7, 11, 10, 10, 8, 7, 6, 3, 6, 3, 3, 1, 5]}, "mean_frequency_cm-1": 420, "mean_frequency_by_element_cm-1": {"Al": 383, "Ta": 176, "O": 491}, "debye_temperature_of_the_mean_frequency_K": 806, "widest_gap_cm-1": 30, "branch_groups": [{"branches": 34, "range_cm-1": [0, 809], "kinetic_energy_percent": {"O": 65, "Ta": 18, "Al": 17}}, {"branches": 2, "range_cm-1": [839, 891], "kinetic_energy_percent": {"O": 95}}], "zero_point_energy_meV_per_atom": 78.2, "vibrational_free_energy_meV_per_atom": {"50 K": 78, "100 K": 77, "200 K": 71, "298 K": 58, "600 K": -15, "1000 K": -166}, "vibrational_entropy_J_per_K_mol_atoms": {"50 K": 0.8, "100 K": 3.1, "200 K": 9.4, "298 K": 15.6, "600 K": 29.9, "1000 K": 41.8}, "isochoric_heat_capacity_J_per_K_mol_atoms": {"50 K": 1.8, "100 K": 5.6, "200 K": 13.1, "298 K": 17.6, "600 K": 22.6, "1000 K": 24.0}, "isochoric_specific_heat_at_298_K_J_per_g_K": 0.389, "mean_on_site_force_constant_N_per_m": {"Al": 262, "Ta": 517, "O": 261}, "rms_displacement_along_one_axis_at_298_K_Å": {"Al": 0.062, "Ta": 0.056, "O": 0.066}, "rms_displacement_along_one_axis_at_0_K_Å": {"Al": 0.044, "Ta": 0.027, "O": 0.051}, "rms_displacement_by_axis_at_298_K_Å": {"Al": {"c": 0.053, "perpendicular to c": 0.067}, "Ta": {"c": 0.048, "perpendicular to c": 0.06}, "O": {"c": 0.062, "perpendicular to c": 0.068}}}, "measured": ["Measured on TaAlO4 (C2/m): heat capacity 97.08 J/(mol K) (polycrystal, 273 K, DSC)."], "structure": {"cell": {"a": 6.468, "c": 5.914}, "sites": [["Al", "4a", 0, 0, 0], ["Ta", "4a", 0, 0, 0.4895], ["O", "8b", 0, 0.1941, 0.7623], ["O", "8b", 0, 0.1997, 0.2486]], "relaxed_in": "r²SCAN", "starting_structure": "a calculated one from the Alexandria database"}, "ground_state": {"method": "r²SCAN", "program": "dft", "energy_above_hull_meV_per_atom": 42, "magnetic_order": "none"}, "notes_on_the_results": {"notes": ["The optical frequencies at Γ are without the shift of the longitudinal modes, which takes none above the highest.", "The zone's boundary is listed only where a wave doubles the cell. The softest mode there has 93% of its kinetic energy on Ta, and moves the atoms mostly perpendicular to c. Ta moves furthest.", "The remaining notes are on the crystal's structure and ground state.", "The crystal lies 42 meV per atom above another structure of this formula, a measured one (COD 9004254) in space group Pbcn."]}, "run_times": {"this_property": ["r²SCAN single point, 13 runs (12 atoms, 6×6×6 k-mesh): 22 to 45 s each on 4 vCPUs (Intel Xeon), summing to 7.0 min.", "r²SCAN single point, 37 runs (24 atoms, 108 k-points): 10 to 26 s each on 16 vCPUs, summing to 11 min.", "r²SCAN DFPT permittivity and Born charges with their ground state (12 atoms, 72 k-points, further k-points of its own for the field's response): 44 s on 4 vCPUs (Intel Xeon).", "phonopy, phonon spectrum and thermal properties from given force constants (12 atoms): 13 s on 4 vCPUs (Intel Xeon).", "phonopy, phonon density of states from given force constants (12 atoms): 6 s on 4 vCPUs (Intel Xeon).", "phonopy, phonon dispersion from given force constants (12 atoms): 1 s on 4 vCPUs (Intel Xeon).", "Together these used 3.5 vCPU-hours."]}}